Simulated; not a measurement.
{"step": "HCO* → CO* + H*", "face": "NiAl(110)", "about": "Part of a network of reactions for the thermal atomic layer deposition of NiAl on itself. The slab was cut from the crystal at rev-vdW-DF2's lattice (a = 2.881 Å), and is 6.2 Å thick, with its lowest 50% of atoms held and Al and Ni outermost. In rev-vdW-DF2 it had the lowest surface energy of 8 endings of 5 low-index faces that aren't polar, each in its smallest cell, at chemical potentials midway between those of the film's equilibria with its two neighbouring solids. In rev-vdW-DF2's tests of this slab with Cl, CO and an adatom, a finer k-mesh than the energies' moved an energy of adsorption by up to 0.02 eV (1.2%), a wider cell (where the site was the same) by 0.01 eV (1.1%), and more held layers by 0.04 eV (2.9%), where the percentages are of those energies' mean size.", "method": "Plane-wave PAW DFT in our DFT code. rev-vdW-DF2 made the structures and vibrations, from starts that learned potentials proposed, and r²SCAN+rVV10, optB88-vdW and RPBE are single points on those structures. optB88-vdW is close kin to rev-vdW-DF2, so their agreement shows little, and RPBE has no dispersion, so it binds large fragments too weakly. A star marks what is adsorbed. Each fragment is alone in its cell on a clean face, where a film that grows is crowded and rough. Energies are electronic, with no zero-point energy unless they say so. The slab is Al32Ni32, with its lowest 32 atoms held, in a cell of 0.94 nm² by 22.5 Å, with a dipole correction. Its k-mesh is 2×2 shifted for structures and 3×3 for energies, which are extrapolated from a Gaussian smearing of 0.2 eV. Each energy had a search for lower electronic states. rev-vdW-DF2's also tested for a magnet, and the other methods have spin only where it found one. Wavenumbers are with the slab held still, so by the reduced mass the stretch of a bond to one of its atoms is too low, by up to about half where that atom is much the lighter. Reactants and products are each at their lowest found, and apart, from runs that aren't among those timed here. Atoms count as bonded within 1.22 times the sum of their covalent radii plus 0.1 Å, and hollows of different stacking aren't told apart.", "search": "The learned potential PET-MAD began 18 scans and 40 guesses with the bonds half made, and refined the lowest, which it also tried at 24 other places. Another learned potential climbed from 32 copies of the lowest tops. DFT tried 5 of the lowest paths, and a lower one may exist. Moves between sites and conformers are taken to be faster than the step. One calculator jumped between all these structures, which is the likely cause of any warning on its trajectory's energy.", "known_errors": ["Against 15 barriers of small molecules on Ru, Rh, Ir and NiAl, derived from measurements (three are those of functionals that match molecular beams, one of them RPBE), the mean absolute error was 0.41 eV (46% of the mean size) in rev-vdW-DF2, 0.50 (55%) in r²SCAN+rVV10, 0.35 (39%) in optB88-vdW and 0.16 (18%) in RPBE. On average rev-vdW-DF2 put the 7 from the gas 0.56 eV (77%) too low, the 5 splittings on the surface 0.29 eV (31%) too low and the 3 recombinations 0.28 eV (22%) too high. In rev-vdW-DF2, 29 differences between them of over 0.2 eV (0.87 on average) were 58% off, and 86% had the right sign. So rev-vdW-DF2 missed our pass mark (0.2 eV and 25%, with differences under 50% off and 85% right in sign). RPBE met it. Trends between faces are barely tested. No measured case had a halogen, a precursor or a large ligand, or was on Mo or a silicide.", "A random 162 steps were searched again on PET-MAD alone, about three times as hard and from another seed. In rev-vdW-DF2 its top was over 0.1 eV lower (about 14% of a typical barrier) in 24, and that much higher in 11. Only 10 of the lower ones were converged saddles that lead to the products, and those were at most 0.5 eV lower.", "As a test of the program alone, VASP made r²SCAN+rVV10 single points on the same structures for 1099 steps of smaller fragments without spin. Its barriers differed from our DFT code's by a mean 0.004 eV (0.6% of their mean size), and by at most 0.03."], "outcome": "The top is a saddle that was converged on DFT's forces, with a negative curvature along its mode. DFT relaxations from its two sides gave the structures before and after it. Those could stop at 0.05 eV/Å, so either may be a shelf and no true minimum.", "top_above_the_reactants_eV": {"rev-vdW-DF2": 0.85, "r²SCAN+rVV10": 0.94, "optB88-vdW": 0.87, "RPBE": 0.73, "range": "0.21 eV, 25% of their mean size (0.09 eV without RPBE)"}, "reaction_energy_eV": {"rev-vdW-DF2": -0.51, "r²SCAN+rVV10": -0.63, "optB88-vdW": -0.43, "RPBE": -0.65, "range": "0.22 eV, 40% of their mean size (0.20 eV without RPBE)", "signs": "agree"}, "rates": {"about": "By transition-state theory, at kT/h over the highest in free energy of the top and the two sides, with no tunnelling, diffusion or count of equivalent paths. Where two fragments meet, a constant is per site, and is to be multiplied by both coverages. The adsorbate's atoms vibrate harmonically on a rigid slab, with imaginary modes and those under 50 cm⁻¹ raised to that, which understates the entropy of what is loosely bound.", "°C": [200, 300, 400], "forward": {"rev-vdW-DF2_zero_point_change_to_the_top_eV": -0.16, "rev-vdW-DF2_prefactor_over_the_top_at_300_°C_per_s": "4.1e+13", "log10_rate_constant_per_s": {"rev-vdW-DF2": [6.2, 7.5, 8.5], "r²SCAN+rVV10": [5.2, 6.8, 7.9], "optB88-vdW": [6.0, 7.4, 8.4], "RPBE": [7.5, 8.6, 9.4], "range": [2.3, 1.8, 1.5], "range_without_RPBE": [1.0, 0.7, 0.6]}}, "backward": {"rev-vdW-DF2_zero_point_change_to_the_top_eV": -0.04, "rev-vdW-DF2_prefactor_over_the_top_at_300_°C_per_s": "6.2e+12", "log10_rate_constant_per_s": {"rev-vdW-DF2": [-1.3, 1.2, 3.0], "r²SCAN+rVV10": [-3.4, -0.6, 1.5], "optB88-vdW": [-0.7, 1.7, 3.4], "RPBE": [-1.4, 1.1, 2.9], "range": [2.7, 2.3, 1.9], "range_without_RPBE": [2.7, 2.3, 1.9]}}}, "in_rev-vdW-DF2": {"apart": {"HCO*": "C to 1 Al and 1 Ni; O to 1 Al", "CO*": "C to 1 Ni", "H*": "H to 1 Al and 2 Ni"}, "along_the_path": {"before": {"eV_against_the_top_on_the_structures_mesh": -0.83, "parting_C1–H2_Å": 1.11, "bonded": "C to 1 Al and 1 Ni; O to 1 Al"}, "top": {"eV_against_the_top_on_the_structures_mesh": 0.0, "parting_C1–H2_Å": 1.43, "bonded": "C to 1 Ni; H to 1 Al"}, "after": {"eV_against_the_top_on_the_structures_mesh": -1.29, "parting_C1–H2_Å": 4.19, "bonded": "C to 1 Ni; H to 1 Al and 2 Ni"}}, "at_the_top": {"bonds_to_the_slab_Å": {"C1–Ni(s)": [1.87], "H2–Al(s)": [1.75]}, "own_bonds_Å": {"C1–O3": 1.18}, "bader_charge_e": -0.66, "bader_charges_e": {"C1": 0.79, "H2": -0.37, "O3": -1.08}, "work_function_eV": {"clean": 4.89, "with_it": 5.23}, "d_band_centre_of_the_bonded_atoms_when_clean_eV": -1.53, "largest_move_of_a_slab_atom_Å": 0.14, "wavenumbers_cm-1": "509i 53 121 258 294 545 579 1464 1810", "structure_Å": "C1 0.00 0.00 1.71; H2 0.54 -1.32 1.69; O3 -0.13 0.32 2.84; Ni(s) -0.25 0.55 -0.06; Al(s) 0.62 -1.94 0.04"}}, "run_times": ["a search for a fragment's poses with the learned potential PET-MAD (67 atoms): 112 s on 16 vCPUs (AMD EPYC).", "a search for a step's saddles with the learned potential PET-MAD (67 atoms): 1,364 s on 16 vCPUs (AMD EPYC).", "rev-vdW-DF2 search for a saddle and its ends in our DFT code, with the learned potential PET-MAD choosing the steps, 2 runs (67 atoms): 242 to 549 s each on 16 vCPUs (AMD EPYC).", "rev-vdW-DF2 relaxation of a slab in our DFT code (64 atoms): 23 s on 16 vCPUs (AMD EPYC).", "rev-vdW-DF2 single point on a slab in our DFT code, with a search for lower electronic states, 3 runs (64 to 67 atoms): 11 to 169 s each on 16 vCPUs (AMD EPYC).", "r²SCAN+rVV10 single point on a slab in our DFT code, with a search for lower electronic states, 2 runs (64 to 67 atoms): 71 to 72 s each on 16 vCPUs (AMD EPYC).", "optB88-vdW single point on a slab in our DFT code, with a search for lower electronic states, 2 runs (64 to 67 atoms): 18 to 28 s each on 16 vCPUs (AMD EPYC).", "RPBE single point on a slab in our DFT code, with a search for lower electronic states, 2 runs (64 to 67 atoms): 17 to 20 s each on 16 vCPUs (AMD EPYC).", "searches for saddles and their ends with a learned potential, and not DFT (67 atoms): 22 s on one shared H100.", "rev-vdW-DF2 force constants of an adsorbate by finite differences in our DFT code (67 atoms): 221 s on 16 vCPUs (AMD EPYC)."]}